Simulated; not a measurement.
{"formula": "La2Hf2O7", "space_group": "P2_1", "property": "relaxed structure and formation energy", "method": {"name": "r²SCAN", "program": "dft", "known_error": "On oxides and halides in our tests, it missed measured formation enthalpies by 0.07 eV per atom and volumes by 1% on average. Its competing phases and elements may have used one too. Put on one zero, their energies agreed within 0.13 meV per atom in nine of ten, but about one magnetic run in fifty ended in another state."}, "notes": ["A learned potential took the relaxation's first steps, and DFT finished it. No distortion of lower symmetry was looked for, except any that an order of spins or orbitals brings, so the crystal may be unstable against one.", "The values with spin–orbit coupling rest on a further run, with no atom moved. All the others leave it out.", "The hull is built from a list of measured and predicted phases of these elements, in the same method. Most of those were relaxed by a learned potential and then loosely by DFT, which in a few left the potential's cell as it was.", "In our tests the cohesive energies of 22 transition metals missed by 0.4 eV per atom on average, and a compound carries its elements' errors in proportion.", "A label such as La1 counts that element's sites, in the structure's order.", "The formation energy is relative to double hcp La, hcp Hf and O₂ molecules.", "The relaxed crystal is itself among the listed phases, one from the Materials Project.", "The gap in r²SCAN is typically 20 to 30% too narrow, by our tests."], "values": {"formation_energy_eV_per_atom": -3.808, "energy_above_hull_meV_per_atom": 40, "cohesive_energy_eV_per_atom": 7.49, "band_gap_eV": 4.83, "gap_is_direct": false, "least_direct_gap_eV": 4.85, "density_g_per_cm3": 7.91, "volume_Å3_per_atom": 14.24, "magnetic_order": "none", "formation_energy_with_spin_orbit_eV_per_atom": -3.807, "band_gap_with_spin_orbit_eV": 4.8, "least_direct_gap_with_spin_orbit_eV": 4.82, "dimensions_of_bonding": 3, "is_polar": true, "nearest_neighbours_Å": {"Hf–O": 1.97, "La–O": 2.36}, "neighbours": {"La1": "7 O at 2.36 to 2.72 Å", "La2": "9 O at 2.36 to 2.89 Å [1 more O at 3.29 Å]", "La3": "9 O (8 at 2.47 to 2.65 and 1 at 3.10 Å) [2 more O at 3.34 to 3.44 Å]", "La4": "8 O (6 at 2.41 to 2.64 and 2 at 3.06 to 3.16 Å) [1 more O at 3.32 Å]", "Hf1, Hf2, Hf3 and Hf4": "6 O at 1.97 to 2.26 Å [HfO₆ octahedron, uneven bonds, angles 80 to 105°]", "O1, O8, O9 and O12": "2 Hf at 2.03 to 2.17 Å and 2 La at 2.36 to 2.65 Å", "O2": "2 Hf at 2.11 and 2.21 Å (156° apart) and 3 La (1 at 2.49, 1 at 2.77 and 1 at 2.89 Å)", "O3, O5 and O11": "1 Hf at 2.00 to 2.03 Å and 3 La at 2.43 to 2.57 Å", "O4, O7 and O14": "2 Hf at 1.99 to 2.20 Å (148 to 155° apart) and 2 La (1 at 2.44 to 2.60 and 1 at 3.06 to 3.16 Å)", "O6": "2 Hf at 2.06 and 2.07 Å (148° apart) and 2 La at 2.72 and 2.85 Å", "O10": "1 Hf at 1.97 Å and 2 La at 2.36 and 2.41 Å", "O13": "2 Hf at 2.11 and 2.26 Å and 3 La (1 at 2.47, 1 at 2.77 and 1 at 2.86 Å)"}, "shortest_distances_of_other_pairs_Å": {"La–Hf": 3.37, "Hf–Hf": 3.96, "La–La": 3.97}, "lowest_mixture_of_other_formulas": [{"formula": "La2HfO5", "space_group": "Pnma", "share_of_atoms": 0.727, "formation_energy_eV_per_atom": -3.769, "structure_is_from": "the Materials Project"}, {"formula": "HfO2", "space_group": "P2_1/c", "share_of_atoms": 0.273, "formation_energy_eV_per_atom": -3.802, "structure_is_from": "the Materials Project"}], "energy_above_that_mixture_meV_per_atom": -30}, "measured": ["Measured on La2Hf2O7 (Fd-3m): band gap 5.6 eV (film, photoconductivity).", "Measured on La2Hf2O7 (pyrochlore, Fd-3m): density 7.84 g/cm³.", "Measured on La2Hf2O7 (amorphous): optical gap 5.45 eV (film, indirect, annealed at 900 C, transmittance Tauc plot)."], "structure": {"cell": {"a": 8.038, "b": 5.726, "c": 13.765, "beta": 98.4}, "sites": [["La", "2a", 0.1425, 0, 0.069], ["La", "2a", 0.2278, 0.4459, 0.4052], ["La", "2a", 0.2815, 0.9353, 0.6204], ["La", "2a", 0.3566, 0.441, 0.9014], ["Hf", "2a", 0.0294, 0.4462, 0.6141], ["Hf", "2a", 0.0769, 0.9481, 0.8173], ["Hf", "2a", 0.4163, 0.4544, 0.1792], ["Hf", "2a", 0.4729, 0.9464, 0.3836], ["O", "2a", 0.0165, 0.1322, 0.6816], ["O", "2a", 0.0485, 0.7262, 0.5167], ["O", "2a", 0.0852, 0.2183, 0.9137], ["O", "2a", 0.1184, 0.6634, 0.7219], ["O", "2a", 0.1283, 0.7259, 0.9295], ["O", "2a", 0.1753, 0.3622, 0.1986], ["O", "2a", 0.2245, 0.0196, 0.3953], ["O", "2a", 0.2712, 0.3574, 0.5849], ["O", "2a", 0.3255, 0.0446, 0.802], ["O", "2a", 0.3774, 0.7514, 0.1067], ["O", "2a", 0.4078, 0.2444, 0.0595], ["O", "2a", 0.4293, 0.6257, 0.3206], ["O", "2a", 0.461, 0.7261, 0.5182], ["O", "2a", 0.4924, 0.6596, 0.7255]], "relaxed_in": "r²SCAN", "before_relaxation": {"source": "a calculated one from the Materials Project", "space_group": "P2_1", "cell": {"a": 8.088, "b": 5.745, "c": 13.816, "beta": 98.46}, "sites": [["La", "2a", 0.1435, 0, 0.0686], ["La", "2a", 0.2279, 0.429, 0.4044], ["La", "2a", 0.2822, 0.9201, 0.6223], ["La", "2a", 0.3558, 0.4423, 0.9009], ["Hf", "2a", 0.0301, 0.4341, 0.6142], ["Hf", "2a", 0.0766, 0.9438, 0.8175], ["Hf", "2a", 0.4161, 0.452, 0.1785], ["Hf", "2a", 0.4731, 0.9347, 0.3837], ["O", "2a", 0.0184, 0.1154, 0.6792], ["O", "2a", 0.047, 0.7192, 0.5195], ["O", "2a", 0.0858, 0.2186, 0.9116], ["O", "2a", 0.1182, 0.6462, 0.7251], ["O", "2a", 0.1258, 0.7252, 0.9316], ["O", "2a", 0.1755, 0.3606, 0.199], ["O", "2a", 0.2236, 0.0044, 0.3929], ["O", "2a", 0.2712, 0.3454, 0.5841], ["O", "2a", 0.3258, 0.0303, 0.8025], ["O", "2a", 0.3797, 0.7501, 0.1062], ["O", "2a", 0.4051, 0.2431, 0.0581], ["O", "2a", 0.4303, 0.613, 0.3213], ["O", "2a", 0.4633, 0.7179, 0.5198], ["O", "2a", 0.4945, 0.6467, 0.7269]]}}, "notes_on_the_results": {"notes": ["Through its 7 to 9 O, each La shares faces with 0 to 2 Hf, edges with 4 to 5 La and 3 to 6 Hf, and corners with 1 to 5 La and 0 to 3 Hf. Through their 6 O, Hf1 and Hf4 each share a face with 1 La, edges with 5 La, and corners with 1 La and 6 Hf (Hf–O–Hf 141 to 156°). Through its 6 O, Hf2 shares a face with 1 La, edges with 5 La, and corners with 1 La and 4 Hf (Hf–O–Hf 145 to 149°). Through its 6 O, Hf3 shares a face with 1 La, edges with 4 La, and corners with 2 La and 4 Hf (Hf–O–Hf 141 to 148°).", "The crystal lies 40 meV per atom above another structure of this formula, one from the Materials Project in space group Fd-3m. That structure has a formation energy of −3.848 eV per atom and 14.2 Å³ per atom, and is listed with 22 atoms in its primitive cell. On its own mesh of k-points, that structure's gap is 4.8 eV in r²SCAN.", "No moments survive from a start with parallel spins.", "The band gap is indirect, from a point near k = (0, 0.17, 0) to Γ. At their nearest, the two edges' k-points lie 0.18 Å⁻¹ apart. The least direct gap lies at Γ. Here k is in the reciprocal axes of the conventional cell."]}, "run_times": {"relaxation_and_ground_state": ["The learned potential PET-MAD, first guess at the structure, which DFT may not use (44 atoms): 14 s on 4 vCPUs (Intel Xeon).", "r²SCAN single point, 2 runs (44 atoms): 29 s (18 k-points, spin-polarised) and 50 s (72 k-points) on 16 vCPUs (AMD EPYC).", "r²SCAN single point (44 atoms, 12 k-points): 26 s on 4 vCPUs (AMD EPYC).", "r²SCAN relaxation (44 atoms, 18 k-points, 7 steps): 34 s on 16 vCPUs (AMD EPYC).", "r²SCAN single point with band energies, 3 runs (44 atoms, 18 k-points): from 21 s (bands at 8 k-points) to 44 s (bands at 43 k-points) on 16 vCPUs (AMD EPYC), summing to 1.7 min.", "r²SCAN+SOC single point with band energies (44 atoms, 12 k-points, bands at 11 k-points): 2.3 min on 16 vCPUs (AMD EPYC).", "Together these used 97 vCPU-minutes."]}}